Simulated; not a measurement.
{"series": "Ions by the loss of H from SnHₙ, in the gas", "what_changes": "the number of H ligands, n", "about": "These values are gathered from the members' own records, and the series may have further members that aren't given here. A pair of members is compared in the methods that have both. The methods disagree on it if two put it in opposite orders, each by more than any stated margin, and it's otherwise too close to tell if one is within that margin. Signs are counted likewise. A percentage is null where the mean size is within the margin. Agreement between methods doesn't show that they're right.", "quantities": [{"quantity": "the threshold at 0 K of dissociative attachment, with the electron on what is lost, in eV", "methods_and_checks": ["A threshold is the least energy that an electron has to bring for the parts at rest, with no barrier or resonance calculated, and a negative one means that the step gives out energy. Single points in PySCF, in a triple-zeta basis with diffuse functions (quadruple zeta for CCSD(T)), on ωB97X-D3(BJ) structures, with a shared spin–orbit shift and, unless the value is vertical, zero-point energy. A member may never have been made. Each ion has the lowest form that any start reached. Other isomers weren't searched for, and may lie lower. Thresholds of attachment aren't checked against measurements."], "members": [{"member": "e⁻ + SnH → Sn + H⁻", "note": "One determinant may give only part of the spin–orbit lowering of the free Sn, so thresholds that produce it may be too high.", "ωB97M-V": 1.79, "PBE0-D3(BJ)": 1.88, "r²SCAN-D4": 1.85, "B2GP-PLYP-D3(BJ)": 1.94, "CCSD(T)": 1.79}, {"member": "e⁻ + SnH2 → SnH + H⁻", "ωB97M-V": 1.82, "PBE0-D3(BJ)": 1.91, "r²SCAN-D4": 1.84, "B2GP-PLYP-D3(BJ)": 1.99, "CCSD(T)": 1.86}, {"member": "e⁻ + SnH3 → SnH2 + H⁻", "ωB97M-V": 1.27, "PBE0-D3(BJ)": 1.45, "r²SCAN-D4": 1.48, "B2GP-PLYP-D3(BJ)": 1.43, "CCSD(T)": 1.29}], "agreement": {"margin": 0.05, "all methods": {"on_each_member's_sign": {"agree": 3, "disagree": 0}, "on_each_pair's_order": {"agree": 2, "disagree": 0, "too_close_to_tell": 1}}, "PBE0-D3(BJ) against ωB97M-V": {"on_each_member's_sign": {"agree": 3, "disagree": 0}, "on_each_pair's_order": {"agree": 2, "disagree": 0, "too_close_to_tell": 1}, "mean_difference": 0.12, "mean_absolute_difference_as_percent_of_the_mean_size": 7.4, "mean_absolute_difference_in_changes_between_members_as_percent_of_their_mean_size": 16.4}, "r²SCAN-D4 against ωB97M-V": {"on_each_member's_sign": {"agree": 3, "disagree": 0}, "on_each_pair's_order": {"agree": 2, "disagree": 0, "too_close_to_tell": 1}, "mean_difference": 0.0967, "mean_absolute_difference_as_percent_of_the_mean_size": 5.9, "mean_absolute_difference_in_changes_between_members_as_percent_of_their_mean_size": 34.5}, "B2GP-PLYP-D3(BJ) against ωB97M-V": {"on_each_member's_sign": {"agree": 3, "disagree": 0}, "on_each_pair's_order": {"agree": 2, "disagree": 0, "too_close_to_tell": 1}, "mean_difference": 0.16, "mean_absolute_difference_as_percent_of_the_mean_size": 9.8, "mean_absolute_difference_in_changes_between_members_as_percent_of_their_mean_size": 3.6}, "CCSD(T) against ωB97M-V": {"on_each_member's_sign": {"agree": 3, "disagree": 0}, "on_each_pair's_order": {"agree": 2, "disagree": 0, "too_close_to_tell": 1}, "mean_difference": 0.02, "mean_absolute_difference_as_percent_of_the_mean_size": 1.2, "mean_absolute_difference_in_changes_between_members_as_percent_of_their_mean_size": 7.3}}}, {"quantity": "the threshold at 0 K of dissociative ionisation, in eV", "methods_and_checks": ["A threshold is the least energy that an electron has to bring for the parts at rest, with no barrier or resonance calculated, and a negative one means that the step gives out energy. Single points in PySCF, in a triple-zeta basis with diffuse functions (quadruple zeta for CCSD(T)), on ωB97X-D3(BJ) structures, with a shared spin–orbit shift and, unless the value is vertical, zero-point energy. A member may never have been made. Each ion has the lowest form that any start reached. Other isomers weren't searched for, and may lie lower. The check that follows covers only the members that are marked as within it. On 16 measured thresholds of dissociative ionisation (of halomethanes, three hydrides and three carbonyls), ωB97M-V is off by a mean of 0.25 eV (2.1%), which passes the limit of 3% that was set beforehand, as do its trends."], "members": [{"member": "e⁻ + SnH → Sn⁺ + H + 2 e⁻", "ωB97M-V": 9.59, "PBE0-D3(BJ)": 9.62, "r²SCAN-D4": 9.78, "B2GP-PLYP-D3(BJ)": 9.51, "CCSD(T)": 9.65}, {"member": "e⁻ + SnH2 → SnH⁺ + H + 2 e⁻", "ωB97M-V": 9.85, "PBE0-D3(BJ)": 9.85, "r²SCAN-D4": 9.99, "B2GP-PLYP-D3(BJ)": 9.76, "CCSD(T)": 9.89}, {"member": "e⁻ + SnH3 → SnH2⁺ (as loosely held pieces) + H + 2 e⁻", "note": "SnH2⁺ has 2 stretched or broken Sn–H bonds (2.47 Å) and 1 new H–H contact at a bonding distance (0.76 Å). Without the long bonds, its pieces are Sn (Hirshfeld charge +0.86) and H2 (Hirshfeld charge +0.14). So this value isn't comparable with an intact ion's.", "ωB97M-V": 9.75, "PBE0-D3(BJ)": 9.78, "r²SCAN-D4": 9.97, "B2GP-PLYP-D3(BJ)": 9.56, "CCSD(T)": 9.76}], "agreement": {"margin": 0.05, "all methods": {"on_each_member's_sign": {"agree": 3, "disagree": 0}, "on_each_pair's_order": {"agree": 1, "disagree": 0, "too_close_to_tell": 2}}, "PBE0-D3(BJ) against ωB97M-V": {"on_each_member's_sign": {"agree": 3, "disagree": 0}, "on_each_pair's_order": {"agree": 3, "disagree": 0}, "mean_difference": 0.02, "mean_absolute_difference_as_percent_of_the_mean_size": 0.2, "mean_absolute_difference_in_changes_between_members_as_percent_of_their_mean_size": 11.5}, "r²SCAN-D4 against ωB97M-V": {"on_each_member's_sign": {"agree": 3, "disagree": 0}, "on_each_pair's_order": {"agree": 2, "disagree": 0, "too_close_to_tell": 1}, "mean_difference": 0.183, "mean_absolute_difference_as_percent_of_the_mean_size": 1.9, "mean_absolute_difference_in_changes_between_members_as_percent_of_their_mean_size": 30.8}, "B2GP-PLYP-D3(BJ) against ωB97M-V": {"on_each_member's_sign": {"agree": 3, "disagree": 0}, "on_each_pair's_order": {"agree": 2, "disagree": 0, "too_close_to_tell": 1}, "mean_difference": -0.12, "mean_absolute_difference_as_percent_of_the_mean_size": 1.2, "mean_absolute_difference_in_changes_between_members_as_percent_of_their_mean_size": 42.3}, "CCSD(T) against ωB97M-V": {"on_each_member's_sign": {"agree": 3, "disagree": 0}, "on_each_pair's_order": {"agree": 3, "disagree": 0}, "mean_difference": 0.0367, "mean_absolute_difference_as_percent_of_the_mean_size": 0.4, "mean_absolute_difference_in_changes_between_members_as_percent_of_their_mean_size": 19.2}}}, {"quantity": "the threshold at 0 K of dissociative attachment, with the electron on what remains, in eV", "methods_and_checks": ["A threshold is the least energy that an electron has to bring for the parts at rest, with no barrier or resonance calculated, and a negative one means that the step gives out energy. Single points in PySCF, in a triple-zeta basis with diffuse functions (quadruple zeta for CCSD(T)), on ωB97X-D3(BJ) structures, with a shared spin–orbit shift and, unless the value is vertical, zero-point energy. A member may never have been made. Each ion has the lowest form that any start reached. Other isomers weren't searched for, and may lie lower. Thresholds of attachment aren't checked against measurements."], "members": [{"member": "e⁻ + SnH → Sn⁻ + H", "ωB97M-V": 1.44, "PBE0-D3(BJ)": 1.22, "r²SCAN-D4": 1.17, "B2GP-PLYP-D3(BJ)": 1.33, "CCSD(T)": 1.28}, {"member": "e⁻ + SnH2 → SnH⁻ + H", "ωB97M-V": 1.5, "PBE0-D3(BJ)": 1.28, "r²SCAN-D4": 1.2, "B2GP-PLYP-D3(BJ)": 1.41, "CCSD(T)": 1.41}, {"member": "e⁻ + SnH3 → SnH2⁻ + H", "ωB97M-V": 0.9, "PBE0-D3(BJ)": 0.8, "r²SCAN-D4": 0.81, "B2GP-PLYP-D3(BJ)": 0.83, "CCSD(T)": 0.84}], "agreement": {"margin": 0.05, "all methods": {"on_each_member's_sign": {"agree": 3, "disagree": 0}, "on_each_pair's_order": {"agree": 2, "disagree": 0, "too_close_to_tell": 1}}, "PBE0-D3(BJ) against ωB97M-V": {"on_each_member's_sign": {"agree": 3, "disagree": 0}, "on_each_pair's_order": {"agree": 3, "disagree": 0}, "mean_difference": -0.18, "mean_absolute_difference_as_percent_of_the_mean_size": 14.1, "mean_absolute_difference_in_changes_between_members_as_percent_of_their_mean_size": 20.0}, "r²SCAN-D4 against ωB97M-V": {"on_each_member's_sign": {"agree": 3, "disagree": 0}, "on_each_pair's_order": {"agree": 2, "disagree": 0, "too_close_to_tell": 1}, "mean_difference": -0.22, "mean_absolute_difference_as_percent_of_the_mean_size": 17.2, "mean_absolute_difference_in_changes_between_members_as_percent_of_their_mean_size": 35.0}, "B2GP-PLYP-D3(BJ) against ωB97M-V": {"on_each_member's_sign": {"agree": 3, "disagree": 0}, "on_each_pair's_order": {"agree": 3, "disagree": 0}, "mean_difference": -0.09, "mean_absolute_difference_as_percent_of_the_mean_size": 7.0, "mean_absolute_difference_in_changes_between_members_as_percent_of_their_mean_size": 6.7}, "CCSD(T) against ωB97M-V": {"on_each_member's_sign": {"agree": 3, "disagree": 0}, "on_each_pair's_order": {"agree": 3, "disagree": 0}, "mean_difference": -0.103, "mean_absolute_difference_as_percent_of_the_mean_size": 8.1, "mean_absolute_difference_in_changes_between_members_as_percent_of_their_mean_size": 16.7}}}]}